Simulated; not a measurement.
{"series": "Hf0.5Zr0.5O2 with 1 X on cation sites and 1 anion vacancy, in a cell of 32 formula units, as a (111) film at -3% strain", "what_changes": "the element X", "about": "These values are gathered from the members' own records, and the series may have further members that aren't given here. A pair of members is compared in the methods that have both. The methods disagree on it if two put it in opposite orders, each by more than any stated margin, and it's otherwise too close to tell if one is within that margin. Signs are counted likewise. A percentage is null where the mean size is within the margin. Agreement between methods doesn't show that they're right.", "quantities": [{"quantity": "the tetragonal (P4₂/nmc) phase's energy over that of the polar phase in the film's named orientation, in meV per formula unit", "methods_and_checks": ["DFT, from structures that the learned potential PET-MAD proposed. Each semilocal functional has its own relaxations, and any other method is a single point on those of r²SCAN+rVV10. A film is a bulk cell, strained from its own composition's stress-free polar phase. This phase takes its lowest orientation on that plane in r²SCAN+rVV10, while the polar one that it's set against isn't turned. The other methods mostly keep that orientation, which needn't be their lowest. The nearest checks against measurements follow, for r²SCAN+rVV10. The tetragonal phase's energy over the monoclinic's at 0 K, against the heats of that change in hot HfO2 and ZrO2: 28% too high on 2 values (mark 30%); the change is 98% off. This missed our marks. Whether the dopants with which one lab found a high remanent polarisation (Y, La, Sr, Ba, Nd, Sm and Er) favour polar over monoclinic HfO2, at 6.25%, more than those with a low one (Al, Ga, In, Mg, Co and Ni): 42 of 42 pairs go the right way. This met our marks. The order within either group wasn't tested. Which way HfO2's phases move with more Y, Sr, Ba, Mg or Ce, against experiment: 5 of 6 go the right way. This met our marks. The wrong one is Mg's."], "members": [{"member": "Sr", "note": "A cell that was begun as the monoclinic phase ended nearest to the tetragonal one, 33.5 meV per formula unit lower in r²SCAN+rVV10, and isn't counted. Its own record lists a doubt. The cell that is listed as tetragonal is so only on average. It has distorted with the cell's own period, and only 15% of the Hf and Zr that could have eight bonds keep them. An undistorted tetragonal phase would lie higher.", "r²SCAN": -14.7, "PBEsol": -18.2, "LDA": -16.0, "HSE06": -26.8}, {"member": "Mg", "note": "A cell that was begun as the monoclinic phase ended nearest to the tetragonal one, 18.4 meV per formula unit lower in r²SCAN+rVV10, and isn't counted. A cell that was begun as the Pbcn phase ended nearest to the tetragonal one, 14.4 meV per formula unit lower in r²SCAN+rVV10, and isn't counted. Its own record lists a doubt. The cell that is listed as tetragonal is so only on average. It has distorted with the cell's own period, and only 15% of the Hf and Zr that could have eight bonds keep them. An undistorted tetragonal phase would lie higher.", "r²SCAN": -24.0, "PBEsol": -26.2, "LDA": -24.9, "HSE06": -34.7}, {"member": "Ca", "note": "A cell that was begun as the monoclinic phase ended nearest to the tetragonal one, 25.9 meV per formula unit lower in r²SCAN+rVV10, and isn't counted. Its own record lists a doubt. The cell that is listed as tetragonal is so only on average. It has distorted with the cell's own period, and only 11% of the Hf and Zr that could have eight bonds keep them. An undistorted tetragonal phase would lie higher.", "r²SCAN": -30.4, "PBEsol": -31.8, "LDA": -26.7, "HSE06": -40.7}, {"member": "Ba", "note": "Its own record lists a doubt. The cell that is listed as tetragonal is so only on average. It has distorted with the cell's own period, and only 7% of the Hf and Zr that could have eight bonds keep them. An undistorted tetragonal phase would lie higher.", "r²SCAN": -30.2, "PBEsol": -32.9, "LDA": -27.4, "HSE06": -47.5}]}, {"quantity": "the best-oriented polar phase's energy over that of the polar phase in the film's named orientation, in meV per formula unit", "methods_and_checks": ["DFT, from structures that the learned potential PET-MAD proposed. Each semilocal functional has its own relaxations, and any other method is a single point on those of r²SCAN+rVV10. A film is a bulk cell, strained from its own composition's stress-free polar phase. This phase takes its lowest orientation on that plane in r²SCAN+rVV10, while the polar one that it's set against isn't turned. The other methods mostly keep that orientation, which needn't be their lowest. The nearest checks against measurements follow, for r²SCAN+rVV10. The tetragonal phase's energy over the monoclinic's at 0 K, against the heats of that change in hot HfO2 and ZrO2: 28% too high on 2 values (mark 30%); the change is 98% off. This missed our marks. Whether the dopants with which one lab found a high remanent polarisation (Y, La, Sr, Ba, Nd, Sm and Er) favour polar over monoclinic HfO2, at 6.25%, more than those with a low one (Al, Ga, In, Mg, Co and Ni): 42 of 42 pairs go the right way. This met our marks. The order within either group wasn't tested. Which way HfO2's phases move with more Y, Sr, Ba, Mg or Ce, against experiment: 5 of 6 go the right way. This met our marks. The wrong one is Mg's."], "members": [{"member": "Sr", "r²SCAN": -0.2, "PBEsol": -0.2, "LDA": -0.2, "HSE06": -0.3}, {"member": "Mg", "r²SCAN+rVV10": 0.0, "r²SCAN": 0.0, "PBEsol": 0.0, "LDA": 0.0, "HSE06": 0.0}, {"member": "Ca", "r²SCAN+rVV10": -0.3, "r²SCAN": -0.4, "PBEsol": -0.4, "LDA": -0.4, "HSE06": -0.5}, {"member": "Ba", "r²SCAN+rVV10": 0.0, "r²SCAN": 0.0, "PBEsol": 0.0, "LDA": 0.0, "HSE06": 0.0}]}, {"quantity": "the polar phase's gap, in eV", "methods_and_checks": ["DFT, from structures that the learned potential PET-MAD proposed. Each semilocal functional has its own relaxations, and any other method is a single point on those of r²SCAN+rVV10. A film is a bulk cell, strained from its own composition's stress-free polar phase. The gap counts a defect's level. The nearest checks against measurements follow. The HSE06 gap, against a film of Hf0.5Zr0.5O2: 6% too high on 1 value (mark 10%). This met our marks."], "members": [{"member": "Sr", "r²SCAN+rVV10": 4.11, "r²SCAN": 4.14, "PBEsol": 3.62, "LDA": 3.6, "HSE06": 5.23}, {"member": "Mg", "r²SCAN+rVV10": 4.15, "r²SCAN": 4.22, "PBEsol": 3.72, "LDA": 3.69, "HSE06": 5.31}, {"member": "Ca", "r²SCAN+rVV10": 4.06, "r²SCAN": 4.12, "PBEsol": 3.64, "LDA": 3.62, "HSE06": 5.21}, {"member": "Ba", "r²SCAN+rVV10": 4.31, "r²SCAN": 4.33, "PBEsol": 3.77, "LDA": 3.76, "HSE06": 5.39}], "agreement": {"margin": 0.03, "all methods": {"on_each_member's_sign": {"agree": 4, "disagree": 0}, "on_each_pair's_order": {"agree": 5, "disagree": 0, "too_close_to_tell": 1}}, "r²SCAN against r²SCAN+rVV10": {"on_each_member's_sign": {"agree": 4, "disagree": 0}, "on_each_pair's_order": {"agree": 5, "disagree": 0, "too_close_to_tell": 1}, "mean_difference": 0.045, "mean_absolute_difference_as_percent_of_the_mean_size": 1.1, "mean_absolute_difference_in_changes_between_members_as_percent_of_their_mean_size": 22.8}, "PBEsol against r²SCAN+rVV10": {"on_each_member's_sign": {"agree": 4, "disagree": 0}, "on_each_pair's_order": {"agree": 5, "disagree": 0, "too_close_to_tell": 1}, "mean_difference": -0.47, "mean_absolute_difference_as_percent_of_the_mean_size": 11.3, "mean_absolute_difference_in_changes_between_members_as_percent_of_their_mean_size": 53.2}, "LDA against r²SCAN+rVV10": {"on_each_member's_sign": {"agree": 4, "disagree": 0}, "on_each_pair's_order": {"agree": 5, "disagree": 0, "too_close_to_tell": 1}, "mean_difference": -0.49, "mean_absolute_difference_as_percent_of_the_mean_size": 11.8, "mean_absolute_difference_in_changes_between_members_as_percent_of_their_mean_size": 48.1}, "HSE06 against r²SCAN+rVV10": {"on_each_member's_sign": {"agree": 4, "disagree": 0}, "on_each_pair's_order": {"agree": 5, "disagree": 0, "too_close_to_tell": 1}, "mean_difference": 1.13, "mean_absolute_difference_as_percent_of_the_mean_size": 27.1, "mean_absolute_difference_in_changes_between_members_as_percent_of_their_mean_size": 34.2}}}, {"quantity": "the barrier to uniform reversal by the tetragonal structure, in meV per formula unit", "methods_and_checks": ["DFT, from structures that the learned potential PET-MAD proposed. Each semilocal functional has its own relaxations, and any other method is a single point on those of r²SCAN+rVV10. A film is a bulk cell, strained from its own composition's stress-free polar phase. A barrier is its top over the starting state, so it leaves out the larger climb from any lower structure on the way. Barriers have no measured values. The nearest checks against measurements follow, for r²SCAN+rVV10. The steepest slope of a uniform reversal's energy against its polarisation, on the route where it's least, against the coercive fields along c of (111) HfO2 films with Ce, Y or Zr: 7.7 times as large on 5 values (mark 50%). This missed our marks. Films switch by nuclei and moving walls."], "members": [{"member": "Sr", "note": "Its own record lists a doubt. In r²SCAN, the reversed state of the route by the tetragonal structure relaxed to a structure nearer to the tetragonal phase. In PBEsol, the reversed state of the route by the tetragonal structure relaxed to a structure nearer to the tetragonal phase. In LDA, the reversed state of the route by the tetragonal structure relaxed to a structure nearer to the tetragonal phase. The structure found as the top of the route by the tetragonal structure lies no higher than an end of its path in HSE06 (38.1 meV per formula unit), so it's no top there, and isn't given as a barrier.", "r²SCAN+rVV10": 49.1}, {"member": "Mg", "r²SCAN+rVV10": 31.0, "r²SCAN": 28.7, "PBEsol": 28.2, "LDA": 26.1, "HSE06": 22.2}, {"member": "Ca", "r²SCAN+rVV10": 36.6, "r²SCAN": 33.5, "PBEsol": 32.9, "LDA": 32.0, "HSE06": 27.5}, {"member": "Ba", "note": "No value, as the reversed state relaxed to a structure nearer to the tetragonal phase."}], "agreement": {"margin": 2.0, "all methods": {"on_each_member's_sign": {"agree": 2, "disagree": 0}, "on_each_pair's_order": {"agree": 1, "disagree": 0}}, "r²SCAN against r²SCAN+rVV10": {"on_each_member's_sign": {"agree": 2, "disagree": 0}, "on_each_pair's_order": {"agree": 1, "disagree": 0}, "mean_difference": -2.7, "mean_absolute_difference_as_percent_of_the_mean_size": 8.0, "mean_absolute_difference_in_changes_between_members_as_percent_of_their_mean_size": 14.3}, "PBEsol against r²SCAN+rVV10": {"on_each_member's_sign": {"agree": 2, "disagree": 0}, "on_each_pair's_order": {"agree": 1, "disagree": 0}, "mean_difference": -3.25, "mean_absolute_difference_as_percent_of_the_mean_size": 9.6, "mean_absolute_difference_in_changes_between_members_as_percent_of_their_mean_size": 16.1}, "LDA against r²SCAN+rVV10": {"on_each_member's_sign": {"agree": 2, "disagree": 0}, "on_each_pair's_order": {"agree": 1, "disagree": 0}, "mean_difference": -4.75, "mean_absolute_difference_as_percent_of_the_mean_size": 14.1, "mean_absolute_difference_in_changes_between_members_as_percent_of_their_mean_size": 5.4}, "HSE06 against r²SCAN+rVV10": {"on_each_member's_sign": {"agree": 2, "disagree": 0}, "on_each_pair's_order": {"agree": 1, "disagree": 0}, "mean_difference": -8.95, "mean_absolute_difference_as_percent_of_the_mean_size": 26.5, "mean_absolute_difference_in_changes_between_members_as_percent_of_their_mean_size": 5.4}}}, {"quantity": "the barrier to uniform reversal across the cation planes, in meV per formula unit", "methods_and_checks": ["DFT, from structures that the learned potential PET-MAD proposed. Each semilocal functional has its own relaxations, and any other method is a single point on those of r²SCAN+rVV10. A film is a bulk cell, strained from its own composition's stress-free polar phase. A barrier is its top over the starting state, so it leaves out the larger climb from any lower structure on the way. Barriers have no measured values. The nearest checks against measurements follow, for r²SCAN+rVV10. The steepest slope of a uniform reversal's energy against its polarisation, on the route where it's least, against the coercive fields along c of (111) HfO2 films with Ce, Y or Zr: 7.7 times as large on 5 values (mark 50%). This missed our marks. Films switch by nuclei and moving walls."], "members": [{"member": "Sr", "r²SCAN+rVV10": 117.1, "r²SCAN": 129.9, "PBEsol": 119.2, "LDA": 115.2, "HSE06": 142.1}, {"member": "Mg", "note": "Its own record lists a doubt. In LDA, the reversed state of the route across the cation planes distorted past our own limits for counting it as that phase, or changed its variant.", "r²SCAN+rVV10": 120.9, "r²SCAN": 133.1, "PBEsol": 124.2, "HSE06": 147.5}, {"member": "Ca", "r²SCAN+rVV10": 123.5, "r²SCAN": 137.4, "PBEsol": 126.5, "LDA": 121.8, "HSE06": 152.8}, {"member": "Ba", "r²SCAN+rVV10": 110.4, "r²SCAN": 122.6, "PBEsol": 112.2, "LDA": 108.0, "HSE06": 134.5}], "agreement": {"margin": 2.0, "all methods": {"on_each_member's_sign": {"agree": 4, "disagree": 0}, "on_each_pair's_order": {"agree": 6, "disagree": 0}}, "r²SCAN against r²SCAN+rVV10": {"on_each_member's_sign": {"agree": 4, "disagree": 0}, "on_each_pair's_order": {"agree": 6, "disagree": 0}, "mean_difference": 12.8, "mean_absolute_difference_as_percent_of_the_mean_size": 10.8, "mean_absolute_difference_in_changes_between_members_as_percent_of_their_mean_size": 13.2}, "PBEsol against r²SCAN+rVV10": {"on_each_member's_sign": {"agree": 4, "disagree": 0}, "on_each_pair's_order": {"agree": 6, "disagree": 0}, "mean_difference": 2.55, "mean_absolute_difference_as_percent_of_the_mean_size": 2.2, "mean_absolute_difference_in_changes_between_members_as_percent_of_their_mean_size": 12.5}, "HSE06 against r²SCAN+rVV10": {"on_each_member's_sign": {"agree": 4, "disagree": 0}, "on_each_pair's_order": {"agree": 6, "disagree": 0}, "mean_difference": 26.2, "mean_absolute_difference_as_percent_of_the_mean_size": 22.3, "mean_absolute_difference_in_changes_between_members_as_percent_of_their_mean_size": 39.9}, "LDA against r²SCAN+rVV10": {"on_each_member's_sign": {"agree": 3, "disagree": 0}, "on_each_pair's_order": {"agree": 3, "disagree": 0}, "mean_difference": -2.0, "mean_absolute_difference_as_percent_of_the_mean_size": 1.7, "mean_absolute_difference_in_changes_between_members_as_percent_of_their_mean_size": 5.3}}}, {"quantity": "the barrier on the lowest free path found, in meV per formula unit", "methods_and_checks": ["DFT, from structures that the learned potential PET-MAD proposed. Each semilocal functional has its own relaxations, and any other method is a single point on those of r²SCAN+rVV10. A film is a bulk cell, strained from its own composition's stress-free polar phase. A barrier is its top over the starting state, so it leaves out the larger climb from any lower structure on the way. On a free path the rows of atoms needn't reverse in step, so its barrier depends on the cell's size. The main method is r²SCAN+rVV10. The other methods have only the saddle that is highest in the main one. Barriers have no measured values. The nearest checks against measurements follow, for r²SCAN+rVV10. The steepest slope of a uniform reversal's energy against its polarisation, on the route where it's least, against the coercive fields along c of (111) HfO2 films with Ce, Y or Zr: 7.7 times as large on 5 values (mark 50%). This missed our marks. Films switch by nuclei and moving walls."], "members": [{"member": "Sr", "note": "Not every route had a reversed state to search towards.", "r²SCAN+rVV10": 22.3, "r²SCAN": 23.3, "PBEsol": 21.7, "LDA": 22.7, "HSE06": 24.7}, {"member": "Mg", "note": "Its own record lists a doubt. In PET-MAD the free path passes through a structure 34 meV per formula unit below both polar states. The barrier that is given counts from the start, and the climb out of that structure is larger. On the free path HSE06 has only a point at the r²SCAN+rVV10 top, and is much lower there. Its own top may lie elsewhere on that path and be higher.", "r²SCAN+rVV10": 20.5, "r²SCAN": 18.5, "PBEsol": 18.1, "LDA": 17.7, "HSE06": 13.8}, {"member": "Ca", "r²SCAN+rVV10": 22.8, "r²SCAN": 24.0, "PBEsol": 22.3, "LDA": 23.3, "HSE06": 25.8}, {"member": "Ba", "note": "Not every route had a reversed state to search towards.", "r²SCAN+rVV10": 21.6, "r²SCAN": 22.6, "PBEsol": 21.1, "LDA": 22.2}]}, {"quantity": "the polarisation that reverses by the tetragonal structure, in μC/cm²", "methods_and_checks": ["DFT, from structures that the learned potential PET-MAD proposed. Each semilocal functional has its own relaxations, and any other method is a single point on those of r²SCAN+rVV10. A film is a bulk cell, strained from its own composition's stress-free polar phase. The nearest checks against measurements follow, for r²SCAN+rVV10. The polarisation by the tetragonal route, against spontaneous ones inferred from Y-doped HfO2 films: 12% off on 3 values (mark 20%). This met our marks. That polarisation, against √3 times the remanent one of (111) HfO2 films with Ce, Y or Zr: 2.1 times as large on 5 values (mark 20%); the changes are 46% off; 2 of 2 go the right way. This missed our marks. A remanent value counts only the part of a film that is polar and switches."], "members": [{"member": "Sr", "note": "Its own record lists a doubt. In r²SCAN, the reversed state of the route by the tetragonal structure relaxed to a structure nearer to the tetragonal phase. In PBEsol, the reversed state of the route by the tetragonal structure relaxed to a structure nearer to the tetragonal phase. In LDA, the reversed state of the route by the tetragonal structure relaxed to a structure nearer to the tetragonal phase.", "r²SCAN+rVV10": 51.5}, {"member": "Mg", "r²SCAN+rVV10": 53.0, "r²SCAN": 51.4, "PBEsol": 53.6, "LDA": 54.5}, {"member": "Ca", "r²SCAN+rVV10": 51.9, "r²SCAN": 50.0, "PBEsol": 52.0, "LDA": 52.5}, {"member": "Ba", "note": "No value, as the reversed state relaxed to a structure nearer to the tetragonal phase."}], "agreement": {"margin": 0.3, "all methods": {"on_each_member's_sign": {"agree": 2, "disagree": 0}, "on_each_pair's_order": {"agree": 1, "disagree": 0}}, "r²SCAN against r²SCAN+rVV10": {"on_each_member's_sign": {"agree": 2, "disagree": 0}, "on_each_pair's_order": {"agree": 1, "disagree": 0}, "mean_difference": -1.75, "mean_absolute_difference_as_percent_of_the_mean_size": 3.3, "mean_absolute_difference_in_changes_between_members_as_percent_of_their_mean_size": 27.3}, "PBEsol against r²SCAN+rVV10": {"on_each_member's_sign": {"agree": 2, "disagree": 0}, "on_each_pair's_order": {"agree": 1, "disagree": 0}, "mean_difference": 0.35, "mean_absolute_difference_as_percent_of_the_mean_size": 0.7, "mean_absolute_difference_in_changes_between_members_as_percent_of_their_mean_size": 45.5}, "LDA against r²SCAN+rVV10": {"on_each_member's_sign": {"agree": 2, "disagree": 0}, "on_each_pair's_order": {"agree": 1, "disagree": 0}, "mean_difference": 1.05, "mean_absolute_difference_as_percent_of_the_mean_size": 2.0, "mean_absolute_difference_in_changes_between_members_as_percent_of_their_mean_size": 81.8}}}, {"quantity": "the polarisation that reverses across the cation planes, in μC/cm²", "methods_and_checks": ["DFT, from structures that the learned potential PET-MAD proposed. Each semilocal functional has its own relaxations, and any other method is a single point on those of r²SCAN+rVV10. A film is a bulk cell, strained from its own composition's stress-free polar phase. The nearest checks against measurements follow, for r²SCAN+rVV10. The polarisation by the tetragonal route, against spontaneous ones inferred from Y-doped HfO2 films: 12% off on 3 values (mark 20%). This met our marks. That polarisation, against √3 times the remanent one of (111) HfO2 films with Ce, Y or Zr: 2.1 times as large on 5 values (mark 20%); the changes are 46% off; 2 of 2 go the right way. This missed our marks. A remanent value counts only the part of a film that is polar and switches."], "members": [{"member": "Sr", "r²SCAN+rVV10": 62.1, "r²SCAN": 64.2, "PBEsol": 63.0, "LDA": 62.6}, {"member": "Mg", "note": "Its own record lists a doubt. In LDA, the reversed state of the route across the cation planes distorted past our own limits for counting it as that phase, or changed its variant.", "r²SCAN+rVV10": 66.2, "r²SCAN": 67.5, "PBEsol": 66.3}, {"member": "Ca", "r²SCAN+rVV10": 64.1, "r²SCAN": 65.9, "PBEsol": 64.7, "LDA": 64.9}, {"member": "Ba", "r²SCAN+rVV10": 60.4, "r²SCAN": 62.6, "PBEsol": 61.2, "LDA": 60.5}], "agreement": {"margin": 0.3, "all methods": {"on_each_member's_sign": {"agree": 4, "disagree": 0}, "on_each_pair's_order": {"agree": 6, "disagree": 0}}, "r²SCAN against r²SCAN+rVV10": {"on_each_member's_sign": {"agree": 4, "disagree": 0}, "on_each_pair's_order": {"agree": 6, "disagree": 0}, "mean_difference": 1.85, "mean_absolute_difference_as_percent_of_the_mean_size": 2.9, "mean_absolute_difference_in_changes_between_members_as_percent_of_their_mean_size": 15.5}, "PBEsol against r²SCAN+rVV10": {"on_each_member's_sign": {"agree": 4, "disagree": 0}, "on_each_pair's_order": {"agree": 6, "disagree": 0}, "mean_difference": 0.6, "mean_absolute_difference_as_percent_of_the_mean_size": 0.9, "mean_absolute_difference_in_changes_between_members_as_percent_of_their_mean_size": 13.4}, "LDA against r²SCAN+rVV10": {"on_each_member's_sign": {"agree": 3, "disagree": 0}, "on_each_pair's_order": {"agree": 3, "disagree": 0}, "mean_difference": 0.467, "mean_absolute_difference_as_percent_of_the_mean_size": 0.8, "mean_absolute_difference_in_changes_between_members_as_percent_of_their_mean_size": 18.9}}}]}